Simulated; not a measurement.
{"formula": "Mn2RhPt", "space_group": "I4/mmm", "property": "relaxed structure and formation energy", "method": {"name": "r²SCAN", "program": "dft", "known_error": "On magnetic metals in our tests, it missed measured formation enthalpies by 0.08 eV per atom and volumes by 2% on average. Its competing phases and elements may have used any of our builds. Put on one zero, their energies agreed within 0.13 meV per atom in nine of ten, but about one magnetic run in fifty ended in another state."}, "notes": ["A learned potential took the relaxation's first steps, and DFT finished it. No distortion of lower symmetry was looked for, except any that an order of spins or orbitals brings, so the crystal may be unstable against one.", "The values with spin–orbit coupling rest on a further run, with no atom moved and the spins started along c. All the others leave it out.", "The hull is built from a list of measured and predicted phases of these elements, in the same method. Most of those were relaxed by a learned potential and then loosely by DFT, which in a few left the potential's cell as it was.", "In our tests the cohesive energies of 22 transition metals missed by 0.4 eV per atom on average, and a compound carries its elements' errors in proportion.", "The states at the Fermi level are averaged over about 0.1 eV.", "The formation energy is relative to antiferromagnetic δ-Mn (lower in r²SCAN than its usual form), fcc Rh and fcc Pt.", "r²SCAN can give a metal moments that are too large, or that the real one lacks, and can choose the wrong order.", "r²SCAN's large moments on Mn made several metals' volumes over 5% too large in our tests."], "caution": "Some of these results are doubtful; see the notes after them.", "values": {"formation_energy_eV_per_atom": -0.597, "energy_above_hull_meV_per_atom": 2, "cohesive_energy_eV_per_atom": 4.99, "band_gap_eV": 0.0, "states_at_fermi_level_per_eV_per_atom": 1.01, "unenhanced_sommerfeld_coefficient_mJ_per_K2_per_mol_of_atoms": 2.39, "density_g_per_cm3": 11.92, "volume_Å3_per_atom": 14.2, "magnetic_order": "antiferromagnetic", "kind_of_order_is_decided_in_this_method": true, "net_moment_μB_per_formula_unit": 0.0, "formation_energy_with_spin_orbit_eV_per_atom": -0.589, "band_gap_with_spin_orbit_eV": 0.0, "states_at_fermi_level_with_spin_orbit_per_eV_per_atom": 0.98, "dimensions_of_bonding": 3, "is_polar": false, "nearest_neighbours_Å": {"Mn–Pt": 2.68, "Mn–Rh": 2.68}, "neighbours": {"Mn": "4 Rh at 2.68 Å, 4 Pt at 2.68 Å and 4 Mn at 2.80 Å [cuboctahedron]", "Rh": "8 Mn at 2.68 Å and 4 Pt at 2.80 Å [cuboctahedron]", "Pt": "8 Mn at 2.68 Å and 4 Rh at 2.80 Å [cuboctahedron]"}, "shortest_distances_of_other_pairs_Å": {"Rh–Rh": 3.96, "Pt–Pt": 3.96}, "lowest_mixture_of_other_formulas": [{"formula": "Mn4Rh3Pt", "space_group": "R-3m", "share_of_atoms": 0.667, "formation_energy_eV_per_atom": -0.518, "structure_is_by_analogy": true}, {"formula": "MnPt", "space_group": "P4/mmm", "share_of_atoms": 0.333, "formation_energy_eV_per_atom": -0.76, "structure_is_from": "the Materials Project"}], "energy_above_that_mixture_meV_per_atom": 2}, "structure": {"cell": {"a": 3.955, "c": 7.262}, "sites": [["Mn", "4d", 0, 0.5, 0.25], ["Rh", "2a", 0, 0, 0], ["Pt", "2b", 0, 0, 0.5]], "relaxed_in": "r²SCAN", "before_relaxation": {"source": "a calculated one from the Open Quantum Materials Database", "space_group": "Fm-3m", "cell": {"a": 6.153}, "sites": [["Mn", "8c", 0.25, 0.25, 0.25], ["Rh", "4a", 0, 0, 0], ["Pt", "4b", 0.5, 0.5, 0.5]]}}, "notes_on_the_results": {"notes": ["The crystal's relaxation began in space group Fm-3m with 4 atoms in the primitive cell, and didn't keep that symmetry.", "Another structure of this formula, one from the Materials Project in space group Fm-3m, lies 6 meV per atom above the crystal.", "Against the structure on which the magnetic orders were first compared, the lowest one's relaxation strains the crystal by up to 16.9%."]}, "run_times": {"relaxation_and_ground_state": ["The learned potential PET-OMat, first guess at the structure, which DFT may not use (4 atoms): 7 s on 4 vCPUs (Intel Xeon).", "r²SCAN single point, 13 runs (spin-polarised): from 5 s (4 atoms, 6×6×6 k-mesh) to 25 s (8 atoms, 768 k-points) on 4 vCPUs (AMD EPYC), summing to 2.7 min.", "r²SCAN single point (8 atoms, 864 k-points, spin-polarised): 12 s on 16 vCPUs (AMD EPYC).", "r²SCAN relaxation (4 atoms, 9×9×9 k-mesh, spin-polarised, 4 steps): 10 s on 4 vCPUs (AMD EPYC).", "r²SCAN relaxation, 7 runs (spin-polarised): from 9 s (4 atoms, 15×15×15 k-mesh, 4 steps) to 16 s (8 atoms, 360 k-points, 10 steps) on 16 vCPUs (AMD EPYC), summing to 90 s.", "r²SCAN single point with band energies (8 atoms, 810 k-points, bands at 175 k-points, spin-polarised): 13 s on 16 vCPUs (AMD EPYC).", "r²SCAN single point with density of states (8 atoms, 216 k-points, 1,728-point k-mesh for the density of states, spin-polarised): 14 s on 16 vCPUs (AMD EPYC).", "r²SCAN+SOC single point with density of states (8 atoms, 216 k-points, 1,728-point k-mesh for the density of states): 25 s on 16 vCPUs (AMD EPYC).", "Together these used 53 vCPU-minutes."]}}